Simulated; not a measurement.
{"formula": "Cs2Sc2PaS6", "space_group": "C2/m", "property": "electric field gradients and quadrupole couplings", "method": {"name": "r²SCAN+rVV10", "program": "dft", "known_error": "In our tests on 74 crystals, none a known magnet or with a U, 83 quadrupole couplings lay typically 10% from the measured ones, but small ones can be far off, and in four salts with nearly degenerate d orbitals Fe's Mössbauer splittings were mostly 1.6 to 3 times too large."}, "notes": ["The gradients are for atoms at rest. Vzz is the tensor's principal value of largest size. A coupling is the size of eQVzz/h, for the isotope's tabulated quadrupole moment Q (Stone, IAEA, INDC(NDS)-0833, 2021). A site's number counts its element's sites in the structure's order.", "Spin–orbit coupling is left out, which can move the gradients at and beside Pa. In our tests it moved some heavy elements' by next to nothing, and Bi's in Bi₂Se₃ by over half.", "The gradients are those of the magnetic state, whose order, uneven filling of the orbitals or slight distortion can give a site a gradient or an asymmetry that the structure's symmetry forbids. Where it makes a site's atoms differ, the largest is given. An NQR line leaves out the hyperfine field of that order, which would split it.", "The remaining notes are on the crystal's structure and ground state.", "Few compounds of Pa have been made, so a missing competing phase is likelier than usual.", "A partly filled 5f shell has several states in r²SCAN, and a calculation can end in one that is up to 0.1 eV per atom above the lowest, with another gap and another ranking of the magnetic orders.", "r²SCAN puts the filled 5f levels of protactinium too high and the empty ones too low, so the real gap may be much wider than r²SCAN's.", "The ground state's two gaps alone don't show whether spin–orbit coupling has inverted the bands.", "With spin–orbit coupling a gap in r²SCAN+rVV10 is usually too narrow, unless the bands are inverted, so it needn't be nearer the real one than the gap without.", "r²SCAN+rVV10 can choose the wrong magnetic order, or give one to a crystal that really has none."], "caution": "The crystal's structure or ground state is in some doubt; see the notes after the results.", "structure": {"cell": {"a": 6.692, "b": 11.657, "c": 8.448, "beta": 105.24}, "sites": [["Cs", "4g", 0, 0.1659, 0], ["Sc", "4h", 0, 0.3334, 0.5], ["Pa", "2c", 0, 0, 0.5], ["S", "4i", 0.2887, 0, 0.3246], ["S", "8j", 0.2302, 0.1727, 0.6743]], "relaxed_in": "r²SCAN+rVV10", "starting_structure": "a calculated one from the Alexandria database"}, "values": {"sites": {"Cs": {"Vzz_1e21_V_per_m2": -15.1, "asymmetry": 0.01, "isotope": "133Cs", "quadrupole_coupling_size_MHz": 1.25, "highest_NQR_line_MHz": 0.268}, "Sc": {"Vzz_1e21_V_per_m2": 0.6, "asymmetry": 0.03, "Vzz_axis": "at 59° to its shortest bond (to S)", "isotope": "45Sc", "quadrupole_coupling_size_MHz": 3.18, "highest_NQR_line_MHz": 0.682}, "Pa": {"Vzz_1e21_V_per_m2": null}, "S1": {"Vzz_1e21_V_per_m2": -2.09, "asymmetry": 0.42, "isotope": "33S", "quadrupole_coupling_size_MHz": 3.52, "highest_NQR_line_MHz": 1.81}, "S2": {"Vzz_1e21_V_per_m2": -1.99, "asymmetry": 0.43, "isotope": "33S", "quadrupole_coupling_size_MHz": 3.35, "highest_NQR_line_MHz": 1.72}}}, "ground_state": {"method": "r²SCAN+rVV10", "program": "dft", "energy_above_hull_meV_per_atom": 9, "magnetic_order": "ferromagnetic", "kind_of_order_is_decided_in_this_method": false}, "notes_on_the_results": {"notes": ["In 10²¹ V/m², Vzz comes out as +17.9 (asymmetry 0.03) at Pa. That isn't given as a value, since the f shell may be partly filled, and this calculation can't be relied on for which of its orbitals are filled.", "The remaining notes are on the crystal's structure and ground state.", "The ground state's moments on protactinium are the spins alone, without the orbital moments that spin–orbit coupling brings. The real moments on protactinium, and their order, may be quite different, or they may vanish.", "The magnetic order is undecided, since the lowest states are too close to rank with confidence."]}, "run_times": {"this_property": ["r²SCAN+rVV10 single point with electric field gradients (11 atoms, 144 k-points, spin-polarised): 24 s on 16 vCPUs (AMD EPYC)."]}}